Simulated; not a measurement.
{"formula": "K2YNpO6", "space_group": "Fm-3m", "property": "orbital make-up of the electronic states", "method": {"name": "r²SCAN, with Löwdin's projections of the states", "program": "our DFT code", "known_error": "In our tests on 61 crystals, our DFT code and VASP agreed within 0.05 eV on a centre and 1 point on a share nine times in ten, but another choice of orbitals often changes a share by 10 to 60% of itself, and typically moves a centre by 0.1 eV, or by 0.3 for an early metal's d and 0.7 for a metal's p."}, "notes": ["Our DFT code projects the states on free atoms' orbitals, made orthogonal by Löwdin's method, and our own script averages over energy, so counts and shares are approximate.", "A shell's centre is the mean energy of the middle 80% of its filled states, over all its element's atoms, and its marks are the means around their 10% and 90% points. Its count includes its share of the bonds, so a formally empty shell has one too.", "What a shell has below the lowest energy that is counted, as in the 2s bands of N, O and F, is left out, so its count can be short.", "Energies are from the valence-band top, and states are counted down to −12 eV, or −17 for K 3p. A shell may have gaps between its marks, so its centre is a mean and needn't be a level. Weight in a distant band can pull a mark far out, and the centre too.", "In reality the 5f states of Np are much changed by spin–orbit coupling and by correlation, which are left out, so their figures are only a rough guide.", "The shares of the highest filled and the lowest empty state are means over any states that are degenerate with them. Those within 0.3 eV can differ, since a flatter band nearby can outweigh that state.", "The rest of the states lies in shells that aren't named, such as most elements' outer s, or in no orbital, as between the atoms. Most metals' empty p shells aren't projected on, so their neighbours' counts and shares take in part of that weight.", "The d shells of Y and Np are wide enough to take in part of the neighbours' states, so their weight in the filled states can be too high.", "The remaining notes are on the crystal's structure and ground state.", "Where empty 5f levels set the gap, that in r²SCAN can be far narrower than a hybrid functional's, and we haven't tested it against measurement.", "With spin–orbit coupling a gap in r²SCAN is usually too narrow, so it needn't be nearer the real one than the gap without."], "structure": {"cell": {"a": 8.521}, "sites": [["K", "8c", 0.25, 0.25, 0.25], ["Y", "4a", 0, 0, 0], ["Np", "4b", 0.5, 0.5, 0.5], ["O", "24e", 0.2636, 0, 0]], "relaxed_in": "r²SCAN", "starting_structure": "a calculated one from the Alexandria database"}, "values": {"filled_shells": {"K 3p": {"electrons_per_atom": 6.0, "centre_eV": -11.61, "lower_mark_eV": -11.7, "upper_mark_eV": -11.6}, "Y 4d": {"electrons_per_atom": 1.2, "centre_eV": -2.32, "lower_mark_eV": -3.6, "upper_mark_eV": -0.7}, "Np 6d": {"electrons_per_atom": 1.8, "centre_eV": -2.94, "lower_mark_eV": -3.7, "upper_mark_eV": -2.3}, "Np 5f": {"electrons_per_atom": 3.5, "centre_eV": -1.93, "lower_mark_eV": -2.6, "upper_mark_eV": -0.7}, "O 2p": {"electrons_per_atom": 4.7, "centre_eV": -1.72, "lower_mark_eV": -3.2, "upper_mark_eV": -0.2}}, "shares_within_0.3_eV_of_the_valence_band_top_percent": {"O 2p": 88, "Np 5f": 5, "Y 4d": 1, "the rest": 6}, "shares_within_0.3_eV_of_the_conduction_band_bottom_percent": {"Np 5f": 100}, "shares_of_the_highest_filled_state_percent": {"O 2p": 86, "Np 5f": 7, "the rest": 6}, "shares_of_the_lowest_empty_state_percent": {"Np 5f": 100}}, "ground_state": {"method": "r²SCAN", "program": "our DFT code", "energy_above_hull_meV_per_atom": 10, "magnetic_order": "none"}, "notes_on_the_results": {"notes": ["The highest energy at which K 3p holds most of the states is −11.52 eV, and the next band begins 7.70 eV above that."]}, "run_times": {"this_property": ["Our DFT code, r²SCAN single point with density of states (10 atoms, 5×5×5 k-mesh, 11×11×11 k-mesh for the density of states): 7 s on 16 vCPUs (Intel Xeon)."]}}